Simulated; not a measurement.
{"formula": "Ca3Cu2Ga4", "space_group": "C2/m", "property": "electric field gradients and quadrupole couplings", "method": {"name": "r²SCAN", "program": "dft", "known_error": "In our tests on 74 crystals, 83 quadrupole couplings of various elements lay typically 10% from the measured ones, and within 25% four times in five, though small ones can be far off."}, "notes": ["The gradients are for atoms at rest. Vzz is the tensor's principal value of largest size. A coupling is the size of eQVzz/h, for the isotope's tabulated quadrupole moment Q (Stone, IAEA, INDC(NDS)-0833, 2021). A site's number counts its element's sites in the structure's order."], "caution": "Some of these results are doubtful; see the notes after them.", "structure": {"cell": {"a": 10.592, "b": 4.355, "c": 8.505, "beta": 110.56}, "sites": [["Ca", "2a", 0, 0, 0], ["Ca", "4i", 0.3216, 0, 0.35], ["Cu", "4i", 0.4048, 0, 0.7338], ["Ga", "4i", 0.0292, 0, 0.364], ["Ga", "4i", 0.2664, 0, 0.9251]], "relaxed_in": "r²SCAN", "starting_structure": "a calculated one from the Alexandria database"}, "values": {"sites": {"Ca1": {"Vzz_1e21_V_per_m2": -1.01, "asymmetry": 0.41, "isotope": "43Ca", "quadrupole_coupling_size_MHz": 0.996, "highest_NQR_line_MHz": 0.21}, "Ca2": {"Vzz_1e21_V_per_m2": 0.95, "asymmetry": 0.61, "isotope": "43Ca", "quadrupole_coupling_size_MHz": 0.94, "highest_NQR_line_MHz": 0.193}, "Cu": {"Vzz_1e21_V_per_m2": 6.88, "asymmetry": 0.07, "Vzz_axis": "at 90° to its shortest bond (to Ga)", "isotope": "63Cu", "quadrupole_coupling_size_MHz": 36.6, "highest_NQR_line_MHz": 18.3}, "Ga1": {"Vzz_1e21_V_per_m2": 8.03, "asymmetry": 0.09, "isotope": "69Ga", "quadrupole_coupling_size_MHz": 33.2, "highest_NQR_line_MHz": 16.6}, "Ga2": {"Vzz_1e21_V_per_m2": 9.28, "asymmetry": 0.15, "isotope": "69Ga", "quadrupole_coupling_size_MHz": 38.4, "highest_NQR_line_MHz": 19.3}}}, "ground_state": {"method": "r²SCAN", "program": "dft", "energy_above_hull_meV_per_atom": 18, "magnetic_order": "none"}, "notes_on_the_results": {"notes": ["By Löwdin's projections, Cu's d orbitals hold 9.74 electrons, and dxy + dx²−y² − (dxz + dyz)/2 − dz² is −0.05, with z along the axis of Vzz. These counts move charge from anions to cations, so they compare only between sites with like neighbours, and to about 0.03 electron. A positive imbalance makes Vzz more positive, but uneven p orbitals, which aren't counted, often outweigh it.", "At Ca1, Ca2, Ga1 and Ga2, a coarser mesh of k-points may change the gradient by up to a quarter, or by 0.04 × 10²¹ V/m² where it is small."]}, "run_times": {"this_property": ["r²SCAN single point with electric field gradients, 2 runs (9 atoms): 21 s (1,152 k-points) and 42 s (2,304 k-points) on 16 vCPUs (AMD EPYC).", "r²SCAN single point (9 atoms, 480 k-points): 14 s on 16 vCPUs (AMD EPYC).", "Together these used 21 vCPU-minutes."]}}